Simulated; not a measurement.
{"formula": "Gd3NiPdAgIn3", "space_group": "P-6", "property": "Bader charges", "method": {"name": "r²SCAN, with Bader's analysis of the density", "program": "our DFT code", "known_error": "In our tests on over 100 crystals, our DFT code's and VASP's mean charges of an element differed by 0.01 e in the median, and by about 0.3 e at most, in perchlorates, where our DFT code's match a calculation with all the electrons."}, "notes": ["A Bader charge is not an oxidation state: in a salt it's usually smaller, and in an alloy it also counts how the atoms share the space.", "Our own script averages the atoms' charges, and gives any maximum of the density on a bond between two like atoms of a non-metal or metalloid to those atoms.", "Electrons between the atoms, as in an electride, count as an atom's unless the density has a maximum there.", "The remaining notes are on the crystal's structure and ground state.", "r²SCAN can choose the wrong magnetic order in a metal."], "structure": {"cell": {"a": 7.673, "c": 3.892}, "sites": [["Gd", "3j", 0.0129, 0.4109, 0], ["Ni", "1a", 0, 0, 0], ["Pd", "1d", "1/3", "2/3", 0.5], ["Ag", "1f", "2/3", "1/3", 0.5], ["In", "3k", 0.2451, 0.2431, 0.5]], "relaxed_in": "r²SCAN", "starting_structure": "a calculated one from the Open Quantum Materials Database"}, "values": {"mean_charges_e": {"Gd": 1.49, "Ni": -0.83, "Pd": -1.5, "Ag": -1.17, "In": -0.33}, "mean_basin_volumes_Å3": {"Gd": 18.6, "Ni": 17.7, "Pd": 25.6, "Ag": 26.3, "In": 24.4}}, "ground_state": {"method": "r²SCAN", "program": "our DFT code", "energy_above_hull_meV_per_atom": 0, "magnetic_order": "ferromagnetic"}, "run_times": {"this_property": ["Our DFT code, r²SCAN single point with Bader charges (9 atoms, 624 k-points, spin-polarised): 43 s on 16 vCPUs (AMD EPYC)."]}}